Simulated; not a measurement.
{"formula": "BaCo2Ga6Al3", "space_group": "P6/mmm", "property": "plasma frequency and Fermi velocity", "method": {"name": "r²SCAN", "program": "The DFT code and BoltzTraP2 26.3.1", "known_error": "In our tests on 28 metals, its plasma frequencies missed the measured ones by 13% in the median and were mostly too high, most of all in the magnets Fe and FeSn, at 1.7 and 2.6 times the measured."}, "notes": ["BoltzTraP2 interpolated the bands from 108 irreducible k-points. The sums over the Fermi surface are at 300 K, without spin–orbit coupling. The plasma frequency is Drude's, unscreened. All electrons are taken to have one mean free path λ, which isn't calculated. Correlations that make electrons heavier are left out.", "The remaining notes are on the crystal's structure and ground state.", "r²SCAN puts the magnetic metals Cr, Fe and Co too low in energy beside many of their compounds, so one that has been made can seem unstable, most of all where that element is among its competing phases."], "structure": {"cell": {"a": 7.816, "c": 3.923}, "sites": [["Ba", "1a", 0, 0, 0], ["Co", "2c", "1/3", "2/3", 0], ["Ga", "6m", 0.2133, 0.4266, 0.5], ["Al", "3f", 0.5, 0, 0]], "relaxed_in": "r²SCAN", "starting_structure": "a calculated one from the Open Quantum Materials Database"}, "values": {"plasma_frequency_eV": 3.25, "rms_fermi_velocity_1e5_m_per_s": 7.49, "resistivity_times_mean_free_path_1e-16_ohm_m2": 35.6, "lowest_plasma_frequency_eV": 2.83, "highest_plasma_frequency_eV": 3.95, "resistivity_times_mean_free_path_along_best_axis_1e-16_ohm_m2": 24.2, "resistivity_times_mean_free_path_along_worst_axis_1e-16_ohm_m2": 46.7}, "ground_state": {"method": "r²SCAN", "program": "dft", "energy_above_hull_meV_per_atom": 24, "magnetic_order": "none"}, "notes_on_the_results": {"notes": ["The plasma frequency is 2.83 eV in the ab plane and 3.95 along c, with a root mean square of 3.25. On their own k-mesh, these sums have 0.12 states per eV and atom at the Fermi level.", "The resistivity times λ is 46.7 × 10⁻¹⁶ Ω m² in the ab plane and 24.2 along c, with a harmonic mean of 35.6."]}, "run_times": {"this_property": ["r²SCAN single point with band energies (12 atoms, 250 k-points, bands at 49 k-points): 18 s on 4 vCPUs (AMD EPYC).", "r²SCAN single point with band energies, 2 runs (12 atoms, 250 k-points): 10 s (bands at 108 k-points) and 17 s (bands at 320 k-points) on 16 vCPUs (AMD EPYC).", "BoltzTraP2, band interpolation and Boltzmann transport, 2 runs (12 atoms, 5 bands): 7 s (49 irreducible k-points) and 9 s (108 irreducible k-points) on 4 vCPUs (AMD EPYC).", "Together these used 9.5 vCPU-minutes."]}}